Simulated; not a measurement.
{"formula": "SrSO4", "space_group": "Pnma", "property": "the electronic and static permittivities, Born charges and optical vibrations at Γ", "method": {"name": "the dielectric response, starting from the crystal as relaxed in RPBE", "program": "our DFT code", "run_in": "RPBE", "as_run": ["Our DFT code calculated the response to a field and the vibrations at Γ by perturbation theory in RPBE, for the relaxed crystal."], "by_quantity": ["birefringence: RPBE, of the electrons alone, at long wavelengths; in size", "refractive index: RPBE, of the electrons alone, at long wavelengths"], "in_general": "Perturbation theory gives the electronic permittivity and, except in most magnets, the Born charges. Where it can't take the ground state's functional, another stands in. Harmonic vibrations give the ions' part. Against measurements, r²SCAN's electronic permittivity was typically 5% off (HSE06's 2%), at worst 31% high or 66% low, and the top frequency 3%. Across 120 crystals, r²SCAN's static permittivity was typically 4% off below 20, and 21% above. Our DFT code gives the electrons' response and force constants. A repeat uses VASP. Our own scripts take slopes where runs give only forces or Berry phases, impose symmetry and sum rules, find the modes, and apply Gonze and Lee's formulas."}, "notes": ["Our DFT code calculated the response to a field and the vibrations at Γ by perturbation theory in RPBE, for the relaxed crystal."], "caution": "Some of these results are doubtful; see the notes after them.", "values": {"electronic_permittivity": 2.66, "static_permittivity": null, "refractive_index": 1.632, "birefringence": 0.009, "lowest_optical_vibration_at_Γ_in_cm⁻¹": -41, "highest_vibration_at_Γ_without_the_longitudinal_shift_in_cm⁻¹": 1176, "highest_vibration_at_Γ_with_the_longitudinal_shift_in_cm⁻¹": 1193}, "structure": {"cell": {"a": 8.605, "b": 5.598, "c": 7.1}, "sites": [["Sr", "4c", 0.1865, 0.25, 0.1578], ["S", "4c", 0.0586, 0.25, 0.6819], ["O", "4c", 0.1868, 0.25, 0.5393], ["O", "4c", 0.4025, 0.25, 0.9066], ["O", "8d", 0.0752, 0.0309, 0.806]], "relaxed_in": "RPBE", "starting_structure": "a measured one from the Crystallography Open Database"}, "notes_on_the_results": {"notes": ["Electronic permittivity ε∞, with the ions held: 2.68 along a, 2.65 along b and 2.66 along c, with a mean of 2.66. Well below the gap and above the vibrations, the mean gives a refractive index of 1.632, and the birefringence is 0.009.", "Born charges in e, as means over directions: Sr +2.66 (principal values +2.42, +2.57 and +3.00), S +3.34, O1 −1.46 (principal values −2.24, −1.11 and −1.04), O2 −1.45 (principal values −2.45, −0.98 and −0.93), O3 −1.54 (principal values −2.30, −1.20 and −1.12).", "The static permittivity is too unsure to count as a result. A vibration at Γ is imaginary, at 41i cm⁻¹, so in RPBE the crystal would distort, unless zero-point motion or heat holds it. The ions' response holds only at a minimum. Moving the atoms along the vibration at 41i cm⁻¹ would lower the space group to P2_1/c. As calculated, the static permittivity would be 11.0 along a, 215 along b and 12.9 along c, with a mean of 79.5.", "Optical vibrations at Γ, without the longitudinal shift, run from 41i to 1176 cm⁻¹, and number 69. The lowest one's kinetic energy is 60% Sr and 40% O, and the highest one's 55% O and 45% S. With the field that a long polar wave brings, the highest frequency in any direction is 1193 cm⁻¹.", "By site, the lowest vibration's kinetic energy is 60% Sr, 17% O3 and 16% O2."], "on_the_method": {"caveats": ["The static permittivity is too unsure to count as a result. A vibration at Γ is imaginary, at 41i cm⁻¹, so in RPBE the crystal would distort, unless zero-point motion or heat holds it."]}}, "run_times": {"this_calculation": ["Our DFT code, RPBE DFPT Γ-point phonons, permittivity and Born charges with their ground state (24 atoms, 36 k-points): 2.6 min on 16 vCPUs (Intel Xeon)."]}}